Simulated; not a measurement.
{"formula": "C28H28Cl2Sn2", "space_group": "P-1", "property": "refractive index and optical absorption", "method": {"name": "r²SCAN+rVV10 by independent particles, moved to HSE06's gap, without excitons, local fields, phonons or spin–orbit coupling", "program": "dft", "known_error": "In our tests on three crystals of molecules or rare-gas atoms the refractive index was 6 to 9% too high, partly because their relaxed cells are denser than the measured ones."}, "notes": ["Local fields, which are strong in a molecule or a molecular ion, would lower the index most along its bonds, and can halve the birefringence.", "The onsets rest on HSE06's gap, which is too narrow in such crystals, and leave out excitons, which lower a real edge and so take back much of that error, or reverse it. In our two tests, that gap lay 0.3 and 0.4 eV above the measured edge of absorption.", "Coordinates of k are in the reciprocal axes of the conventional cell.", "The remaining notes are on the crystal's structure and ground state.", "In a crystal of molecules, the gap in r²SCAN+rVV10 was typically 35 to 45% narrower than by G₀W₀ in our tests."], "caution": "The crystal's structure or ground state is in some doubt; see the notes after the results.", "structure": {"cell": {"a": 5.941, "b": 9.097, "c": 12.57, "alpha": 100.38, "beta": 100.02, "gamma": 101.66}, "sites": [["Sn", "2i", 0.1236, 0.3902, 0.1837], ["C", "2i", 0.0061, 0.2413, 0.3769], ["C", "2i", 0.0233, 0.9354, 0.9584], ["C", "2i", 0.0501, 0.1901, 0.4747], ["C", "2i", 0.1186, 0.223, 0.0385], ["C", "2i", 0.1411, 0.7317, 0.2586], ["C", "2i", 0.192, 0.3145, 0.3359], ["C", "2i", 0.2502, 0.6322, 0.1993], ["C", "2i", 0.2177, 0.8904, 0.2727], ["C", "2i", 0.2805, 0.211, 0.5325], ["C", "2i", 0.4225, 0.3362, 0.395], ["C", "2i", 0.4363, 0.6938, 0.1539], ["C", "2i", 0.4036, 0.9508, 0.2272], ["C", "2i", 0.4662, 0.2843, 0.4924], ["C", "2i", 0.5126, 0.8527, 0.1681], ["H", "2i", 0.0188, 0.0413, 0.1244], ["H", "2i", -0.006, 0.6858, 0.2934], ["H", "2i", 0.0471, 0.2616, 0.9652], ["H", "2i", 0.0964, 0.8678, 0.4953], ["H", "2i", 0.1744, 0.7761, 0.6671], ["H", "2i", 0.2115, 0.9383, 0.9763], ["H", "2i", 0.1322, 0.9671, 0.3186], ["H", "2i", 0.3023, 0.2225, 0.0391], ["H", "2i", 0.3161, 0.1709, 0.6085], ["H", "2i", 0.3421, 0.1004, 0.8669], ["H", "2i", 0.3541, 0.6966, 0.4621], ["H", "2i", 0.5242, 0.6192, 0.1077], ["H", "2i", 0.4616, 0.0744, 0.2371], ["H", "2i", 0.5703, 0.3952, 0.3664], ["Cl", "2i", 0.2936, 0.6256, 0.8347]], "relaxed_in": "r²SCAN+rVV10", "starting_structure": "a measured one from the Crystallography Open Database"}, "values": {"refractive_index_at_long_wavelengths": 1.79, "electronic_permittivity": 3.19, "refractive_index_at_589_nm": 1.83, "refractive_index_at_589_nm_by_polarisation": {"at 36° from c": 1.76, "at 33° from b": 1.81, "at 48° from a": 1.92}, "birefringence_at_long_wavelengths": 0.142, "birefringence_at_589_nm": 0.156, "abbe_number": 25, "onset_of_direct_absorption_at_1_per_μm_eV": 4.98, "onset_above_band_gap_eV": 0.11, "onset_of_direct_absorption_at_10_per_μm_eV": 5.31, "direct_absorption_at_589_nm_per_μm": 0, "efficiency_of_an_ideal_solar_cell_0.5_μm_thick_by_direct_absorption_percent": 0.0}, "ground_state": {"method": "r²SCAN+rVV10", "program": "dft", "energy_above_hull_meV_per_atom": 174, "magnetic_order": "none"}, "notes_on_the_results": {"notes": ["Every transition is moved up by 0.74 eV, which makes the least direct gap 4.87 eV, as in HSE06. That is also its band gap.", "The transition across r²SCAN+rVV10's least direct gap, at the zone-boundary point k = (−0.5, 0.5, 0.5), is weak: its Kane energy 2|p|²/m is 0.30 eV, as a mean over polarisations. The first transition at that point whose mean Kane energy is 1 eV or more lies 0.59 eV higher.", "Some polarisation reaches 1 per μm at 4.89 eV, and at 5.16 eV all of them do, a spread of 0.27 eV. The first polarisation lies at 31° from a and the last at 11° from c, 89° apart.", "Up to 12 eV, the mean ε₂, smoothed by 0.1 eV, has peaks of 6.9 at 6.1 eV and 1.9 at 8.0 eV.", "The remaining notes are on the crystal's structure and ground state.", "Its volume ends 9% smaller and its cell's a ends 7% shorter than in the measured structure from which it began. The calculation leaves out thermal and zero-point expansion."]}, "run_times": {"this_property": ["HSE06 single point with band energies (60 atoms, 12 k-points, bands at 6 k-points): 17 s on 32 vCPUs (AMD EPYC).", "r²SCAN+rVV10 single point with independent-particle optics (60 atoms, 30 k-points, 242 bands, k·p interpolation between the k-points): 39 s on 16 vCPUs (AMD EPYC).", "r²SCAN+rVV10 single point with independent-particle optics (60 atoms, 30 k-points, 1 k-point for the optics, 93 empty bands): 25 s on 16 vCPUs (AMD EPYC).", "Together these used 26 vCPU-minutes."]}}